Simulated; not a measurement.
{"formula": "Co3PtTe8", "space_group": "C2/m", "property": "electric field gradients and quadrupole couplings", "method": {"name": "r²SCAN+rVV10", "program": "dft", "known_error": "These runs use's own PAW data, which differ from the ground state's."}, "notes": ["The gradients are for atoms at rest. Vzz is the tensor's principal value of largest size. A coupling is the size of eQVzz/h, for the isotope's tabulated quadrupole moment Q (Stone, IAEA, INDC(NDS)-0833, 2021). A site's number counts its element's sites in the structure's order.", "Spin–orbit coupling is left out, which can move the gradients at and beside Pt and Te. In our tests it moved some heavy elements' by next to nothing, and Bi's in Bi₂Se₃ by over half.", "We haven't compared a gradient at Pt with measurement, so the known error doesn't cover it."], "structure": {"cell": {"a": 10.89, "b": 7.677, "c": 8.583, "beta": 129.21}, "sites": [["Co", "2a", 0, 0, 0], ["Co", "4f", 0.25, 0.25, 0.5], ["Pt", "2b", 0, 0.5, 0], ["Te", "4i", 0.048, 0, 0.3342], ["Te", "4i", 0.4462, 0, 0.651], ["Te", "8j", 0.2085, 0.2391, 0.1733]], "relaxed_in": "r²SCAN+rVV10", "starting_structure": "a calculated one from the Alexandria database"}, "values": {"sites": {"Co1": {"Vzz_1e21_V_per_m2": 2.35, "asymmetry": 0.52, "isotope": "59Co", "quadrupole_coupling_size_MHz": 23.8, "highest_NQR_line_MHz": 4.96}, "Co2": {"Vzz_1e21_V_per_m2": 2.34, "asymmetry": 0.39, "isotope": "59Co", "quadrupole_coupling_size_MHz": 23.8, "highest_NQR_line_MHz": 5.01}, "Pt": {"Vzz_1e21_V_per_m2": 5.02, "asymmetry": 0.24, "Vzz_axis": "at 54° to its shortest bond (to Te)"}, "Te1": {"Vzz_1e21_V_per_m2": 6.51, "asymmetry": 0.15}, "Te2": {"Vzz_1e21_V_per_m2": 16.0, "asymmetry": 0.65}, "Te3": {"Vzz_1e21_V_per_m2": 15.5, "asymmetry": 0.43}}}, "ground_state": {"method": "r²SCAN+rVV10", "program": "dft", "energy_above_hull_meV_per_atom": 19, "magnetic_order": "none"}, "notes_on_the_results": {"notes": ["By Löwdin's projections in the DFT code, Pt's d orbitals hold 8.93 electrons, and dxy + dx²−y² − (dxz + dyz)/2 − dz² is −0.02, with z along the axis of Vzz. These counts move charge from anions to cations, so they compare only between sites with like neighbours, and to about 0.03 electron. A positive imbalance makes Vzz more positive, but uneven p orbitals, which aren't counted, often outweigh it.", "The gradient at Pt is what is left of large parts that cancel.", "At Co1, Co2, Te1, Te2 and Te3, a coarser mesh of k-points may change the gradient by up to a quarter, or by 0.04 × 10²¹ V/m² where it is small."]}, "run_times": {"this_property": ["r²SCAN+rVV10 single point with electric field gradients (12 atoms, 672 k-points): 55 s on 16 vCPUs (Intel Xeon).", "r²SCAN+rVV10 single point with electric field gradients on a coarser k-mesh as a check (12 atoms, 336 k-points): 92 s on 4 vCPUs (Intel Xeon).", "r²SCAN+rVV10 single point (12 atoms, 336 k-points): 36 s on 16 vCPUs (AMD EPYC).", "Together these used 30 vCPU-minutes."]}}